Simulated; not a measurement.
{"formula": "KRe2O4F7", "space_group": "P2/c", "property": "large polarons", "method": {"name": "r²SCAN+rVV10, by Fröhlich's model and Feynman's solution of it, from the band masses, the Born charges and the vibrations at Γ, with the response to a field in r²SCAN", "program": "dft", "known_error": "In our tests on six simple semiconductors and halides, the electrons' coupling lay within 20% of the value that follows from measurements in five (listed by Devreese, arXiv:cond-mat/0004497) and was half of it in CuCl (whose measured phonon we took from memory), and holes, edges of d or f bands and compounds of Pb, Bi or Po weren't tested."}, "notes": ["Spin–orbit coupling is left out. Where an edge is made of the levels of Re, other than s levels, it can change that carrier's mass severalfold, and the other values change with the mass.", "Masses are in electron masses, at the polar phonons' energy from each band edge, and α is the Fröhlich coupling. The model leaves out short-range forces, which can trap a carrier whatever its α.", "Here k is in the reciprocal vectors of the cell that is given.", "The remaining notes are on the crystal's structure and ground state.", "The gap of a halide in r²SCAN+rVV10 is typically 25 to 35% too narrow, by our tests."], "values": {"electron_frohlich_coupling": null, "electron_polaron_binding_meV": null, "electron_polaron_mass_m_e": null, "hole_frohlich_coupling": 9.8, "hole_polaron_binding_meV": null, "hole_polaron_mass_m_e": null, "mean_longitudinal_polar_phonon_meV": 39}, "structure": {"cell": {"a": 5.413, "b": 4.932, "c": 14.883, "beta": 105.39}, "sites": [["K", "2e", 0, 0.1629, 0.25], ["Re", "4g", 0.3737, 0.2563, 0.6085], ["O", "4g", 0.2502, 0.3907, 0.5028], ["O", "4g", 0.3615, 0.0926, 0.9032], ["F", "2f", 0.5, 0.8989, 0.25], ["F", "4g", 0.1183, 0.3799, 0.6682], ["F", "4g", 0.1736, 0.0564, 0.0941], ["F", "4g", 0.4501, 0.4386, 0.3351]], "relaxed_in": "r²SCAN+rVV10", "starting_structure": "a measured one from the Crystallography Open Database"}, "ground_state": {"method": "r²SCAN+rVV10", "program": "dft", "energy_above_hull_meV_per_atom": 0, "magnetic_order": "none"}, "notes_on_the_results": {"notes": ["ε∞ is 2.58 and ε₀ is 5.15, and 1/ε∞ − 1/ε₀, as a mean over directions, is 0.194. The longitudinal polar modes that screen most lie between 16 and 86 meV. One mean stands for them only roughly.", "Electrons, at the zone-boundary point k = (0, 0.5, 0): by our interpolation, one of their bands is flat, or curves the other way, in some direction, so no mass is given, and the model isn't applied.", "Holes, at the zone-boundary point k = (0, 0.5, 0): the conductivity mass is 5.3, and α uses ⟨√m⟩² = 6.5. Summed over the polar modes, α is 9.80, and with a mean phonon of 39 meV the length √(ħ/2mω) is 3.9 Å. The polaron is bound by 507 meV, and its mass is 910. With the band's anisotropy, the coupling adds to the polaron's mass, to first order, as α = 13.25 would in a round band. By direction and band, the masses run from about 2.1 to 35 or more, so one mass stands for them only roughly. The polaron's binding and mass count as no value, since so strongly coupled a carrier may well trap itself and hop, which a large polaron's model doesn't describe. Many carriers would lie further from the edge than the band was followed, so the conductivity mass and the polaron's mass are rough.", "Each band within 0.12 eV of an edge is calculated out to 0.4 Å⁻¹ from it, and interpolated smoothly between the calculated directions. The conductivity mass is from the carriers' mean squared speed in those bands, by Boltzmann's weights. Their kT is set to two fifths of the phonons' energy, so that a parabolic band's current would be carried at that energy.", "For the coupling and the range of masses, a band is taken as a parabola in each direction, which understates α and the polaron's mass where it flattens further out. Where it doesn't reach the phonons' energy, the parabola is fitted where it comes nearest to that, and is rough. In the coupling, a split-off band counts by its Boltzmann factor at 300 K, or is left out if it's over 0.04 eV away and flat in some direction. A polaron's mass is the conductivity mass times the factor that Feynman's whole solution gives for the ellipsoid that best fits its band.", "The remaining notes are on the crystal's structure and ground state.", "Its volume ends 8% smaller than in the measured structure from which it began. The calculation leaves out thermal and zero-point expansion."]}, "run_times": {"this_property": ["r²SCAN+rVV10 finite-difference Γ-point phonons with their ground state (28 atoms, 32 k-points): 2.3 min on 16 vCPUs (AMD EPYC).", "r²SCAN DFPT permittivity and Born charges with their ground state (28 atoms, 32 k-points, further k-points of its own for the field's response): 24 s on 16 vCPUs (AMD EPYC).", "r²SCAN+rVV10 single point with band energies (28 atoms, 32 k-points, bands at 105 k-points): 39 s on 16 vCPUs (Intel Xeon).", "r²SCAN+rVV10 single point with band energies (28 atoms, 32 k-points, bands at 169 k-points): 31 s on 16 vCPUs (Intel Xeon).", "Together these used 62 vCPU-minutes."]}}